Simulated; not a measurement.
{"film": "amorphous In–Ga–Zn oxide (In:Ga:Zn = 2:3:1)", "defect": "one added H", "method": "Plane-wave PAW DFT in VASP 6.6.1, with the potentials In_d, Ga_d_GW, Zn, O and H, at 450 eV, in a periodic amorphous cell of about 72 metal atoms, made self-consistent at the one k-point (¼, ¼, ¼). Each run begins with a rough one in PBEsol, which in a charged cell gives a BRMIX warning, as it starts from neutral atoms. Every run is a single point at a structure that r²SCAN relaxed in our DFT code, in a cell that a learned potential had quenched. A defect's structure is a minimum from a search about one site. It needn't be the lowest there, nor its charge the stable one. The cell has one defect for about 100 O, and a uniform background cancels any charge. Its O are matched to the perfect film's by the least movement, which also names any vacant site, and a distance from the defect is from the nearest of that site and its H. r²SCAN and LAK are meta-GGAs, and HSE06 is a screened hybrid. A shift is a core electron's binding energy, as XPS sees it, less its element's mean in the perfect cell. An initial-state shift has no hole, and is that of the depth of r²SCAN's 1s level, for the metals too. A shift with the hole comes from the cost in total energy of taking an electron from one atom's O 1s, In 3d, Ga 2p or Zn 2p shell and out of the cell, while the valence electrons relax, without spin, and the atoms and the other core electrons are held. That cost less the 1s level's depth is set against its mean over eight O, or two atoms of that metal, drawn at random from the perfect cell, and the difference is added to the initial-state shift. A defect's cell is aligned with the perfect one on the levels of the half of the atoms that lie furthest from the defect. The atoms described are any hydroxyl's O, the nearest metal to any H on metal and, where electrons are trapped, the nearby metal or pair of metals whose spheres gain most s electrons in r²SCAN. Beside an H, those must also match the metals that hold the electrons in our DFT code. If that leaves no O or no metal, the most changed one is added, which is that within 4 Å whose 1s level the defect moves most, up or down. In, Ga and Zn count as bonded to O within 2.65, 2.35 and 2.5 Å, and to H within 2.45, 2.2 and 2.25, and H to O within 1.3.", "film's_making": "The film is modelled by 8 cubic, periodic and stoichiometric cells of 174 atoms, with no surface and no hydrogen of their own. A learned potential cooled each from a melt, at 10 K/ps from 1,900 to 700 K, at no pressure. r²SCAN relaxed the cells to zero pressure, though a cube keeps a shear stress of about 1 GPa, and aged them: it put a vacancy (neutral, and +2) or a proton at each O, or a hydride beside each metal atom, relaxed, undid that and relaxed again, and kept any form that was over 0.04 eV lower with no O–O or metal–metal bond. A wider search can still find lower ones. A sputtered or ALD film isn't made so, and its structure may differ.", "known_errors": "An initial-state shift can have the wrong sign beside a defect: in our first 450 or so defects, r²SCAN's hole added 0.4 to 1.0 eV at a hydroxyl, and took 0.3 to 1.0 eV from a metal with trapped electrons, 0.2 ± 0.1 from a hydride's metal and 0.1 ± 0.2 from an O beside a vacancy. Beside a charged defect that was alone, with no free carriers, the shifts would be roughly 0.2 eV higher for each positive charge and lower for each negative one, which can be 100% of them, and that isn't added. The few drawn atoms leave the zero of the shifts with a hole unsure by about 0.04 eV, or 8% of a shift of 0.5 eV. In five defects' cells, a cutoff of 600 eV or four k-points moved r²SCAN's shifts by at most 0.01 eV, or 2% of their mean size. Between gases, such shifts were within about 5% of those of PySCF with all electrons, though each metal had only two or three gases. No larger cell was tried, and no second code has repeated a film.", "lab_check": "Against hydroxyls' measured O 1s shifts in eight crystalline hydroxides and oxyhydroxides, r²SCAN's were 14% (0.16 eV) off on average, mostly too small, which passes our bar of 25%. LAK's and HSE06's were 12% off. In amorphous InGaZnO₄, ZnGa₂O₄ and ZnAl₂O₄, seven separations of O 1s from a metal's line, less the same in that metal's own oxide, were 92% (0.23 eV) off in r²SCAN, which misses that bar, though the sources themselves scatter by 0.1 to 0.3 eV. The shifts of metal–metal bonds in GaSe and InSe had the right sign and were 33% too small, but are too few for a test. No shift at a vacancy or a hydride was checked.", "series": "XPS shifts: added H atoms in amorphous In–Ga–Zn oxide (In:Ga:Zn = 2:3:1)", "cell": {"name": "cell 4, site 163", "atoms_with_no_defect": "In24 Ga36 Zn12 O102", "side_Å": 13.04, "film's_density_g/cm³": 5.81}, "charge": "−1", "hydrogen_is": "H on metal", "atoms_within_4_Å_of_the_defect_or_described_below,_by_their_numbers_in_this_cell,_xyz_in_Å": "H 174: 0.00 0.00 0.00; In 0: 0.85 0.52 1.50; Zn 68: 0.68 0.80 -1.53; Ga 28: -2.23 -0.38 0.60; O 128: 0.93 2.33 -0.36; In 19: 0.13 -2.37 -0.97; O 105: 1.72 -1.04 -1.60; O 163: -1.32 -0.22 2.20; O 173: -1.82 -1.77 -0.49; O 162: 1.39 -2.25 0.75; O 111: -0.79 0.42 -2.73; O 79: -2.74 1.22 -0.08; O 90: 2.90 0.60 0.82; O 170: 1.12 -0.56 3.25; In 18: 3.20 -1.46 0.05; Zn 67: 2.84 2.36 -0.05; O 157: 1.28 2.16 2.77; Ga 54: -0.11 3.82 -0.58; O 160: 1.85 1.25 -3.20; Ga 52: -1.61 2.06 -2.93; O 84: -1.07 -2.45 -2.90", "about_this_form": ["This form came from a search for H on metal, which usually isn't the lowest at this charge: in r²SCAN a hydroxyl beside a metal–metal bond is often lower.", "The film doesn't go back once this defect is undone, so its changes include a lasting rearrangement."], "atoms": [{"line": "O 1s of atom 79", "is": "the most changed O within 4 Å", "neighbours_(and_how_many_O_each_metal_has)": "Ga at 1.81 Å (4 O), Ga at 1.86 Å (4 O)", "from_the_defect_Å": 3.0, "in_the_perfect_film": "Ga at 1.84 Å (4 O), Ga at 1.91 Å (5 O), Ga at 2.32 Å (5 O)", "moved_from_there_Å": 0.66, "initial-state_shift_in_r²SCAN_eV": -0.34, "of_which_the_change_from_the_perfect_film_eV": -0.54, "shift_with_the_hole_eV": {"r²SCAN": -0.31, "LAK": -0.26, "HSE06": -0.33}}, {"line": "In 3d of atom 0", "is": "the nearest metal to an H on metal", "neighbours": "O at 2.08, 2.11, 2.16, 2.40 and 2.60 Å; H at 1.80 Å; nearest metal Zn at 3.05 Å", "from_the_defect_Å": 1.8, "in_the_perfect_film": "O at 2.03, 2.07, 2.10, 2.18 and 2.38 Å; nearest metal Zn at 2.97 Å", "moved_from_there_Å": 0.22, "initial-state_shift_in_r²SCAN_eV": 0.33, "of_which_the_change_from_the_perfect_film_eV": 0.13, "shift_with_the_hole_eV": {"r²SCAN": 0.13, "LAK": 0.15, "HSE06": 0.14}}], "other_atoms_within_4_Å": {"columns": "the atom (and its neighbours), its distance from the defect in Å, its initial-state shift in r²SCAN, and the change in that from the perfect film, in eV", "rows": ["Zn 68 (4 O and 1 H, was 5 O) 1.85 0.74 0.23", "Ga 28 (4 O) 2.34 -0.13 -0.37", "O 128 (InGaZn2) 2.53 0.26 -0.43", "In 19 (5 O) 2.57 0.23 0.17", "O 105 (In2GaZn) 2.57 0.54 0.12", "O 163 (In2Ga2, was In2GaZn) 2.57 0.07 -0.05", "O 173 (InGa2) 2.58 0.22 0.44", "O 162 (In2Ga) 2.75 -0.08 0.35", "O 111 (Ga2Zn) 2.88 0.28 0.18", "O 90 (In2GaZn) 3.07 -0.10 -0.17", "O 170 (In3Zn) 3.48 -0.08 -0.41", "In 18 (6 O) 3.52 -0.28 -0.07", "Zn 67 (4 O) 3.70 -0.01 -0.27", "O 157 (In4) 3.74 0.11 -0.11", "Ga 54 (4 O) 3.87 0.04 -0.33", "O 160 (Ga2Zn2) 3.90 0.60 -0.06", "Ga 52 (4 O, was 5 O) 3.93 0.12 0.01", "O 84 (InGa2) 3.95 0.11 0.33"]}, "initial-state_shifts_in_r²SCAN_of_the_cell's_102_O": {"mean_change_from_the_perfect_film_of_the_12_within_4_Å_eV": -0.03, "greatest_eV": {"here": 1.01, "at_the_same_sites_in_the_perfect_film": 1.05}, "number_over_+0.8_eV": {"here": 1, "at_the_same_sites_in_the_perfect_film": 1}}, "rough_addition_to_the_shifts_beside_the_defect_if_it_were_alone,_with_no_background_or_free_carriers,_as_a_point_charge_in_the_film's_calculated_static_permittivity_eV": -0.2, "mean_seconds_for_one_hole_on_16_vCPUs,_with_the_last_two_starting_from_r²SCAN's_orbitals": {"the start in PBEsol": 258, "r²SCAN": 348, "LAK": 437, "HSE06": 2850}, "run_times": ["r²SCAN ground state, with core levels and field gradients, in VASP, 2 runs (174 to 175 atoms): 665 to 1,008 s each on 16 vCPUs (AMD EPYC, Intel Xeon).", "single points with a core hole in r²SCAN, then LAK, then HSE06, in VASP, 2 runs (175 atoms): 3,806 to 3,981 s each on 16 vCPUs (AMD EPYC).", "LAK ground state, with core levels and field gradients, in VASP (175 atoms): 549 s on 16 vCPUs (AMD EPYC).", "HSE06 ground state, with core levels and field gradients, in VASP (175 atoms): 6,118 s on 16 vCPUs (AMD EPYC)."]}